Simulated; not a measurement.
{"formula": "KScSe2", "space_group": "R-3m", "property": "relaxed structure and formation energy", "method": {"name": "r²SCAN+rVV10", "program": "dft"}, "notes": ["A learned potential took the relaxation's first steps, and DFT finished it. No distortion of lower symmetry was looked for, except any that an order of spins or orbitals brings, so the crystal may be unstable against one.", "The hull is built from a list of measured and predicted phases of these elements, in the same method. Most of those were relaxed by a learned potential and then loosely by DFT, which in a few left the potential's cell as it was.", "In our tests the cohesive energies of 22 transition metals missed by 0.4 eV per atom on average, and a compound carries its elements' errors in proportion.", "The formation energy is relative to bcc K, hcp Sc (ferromagnetic in r²SCAN+rVV10, unlike the real metal; the moments lower that metal by about 40 meV per Sc atom) and trigonal Se.", "Our list of phases has no other structure of this formula, so none was compared.", "The gap in r²SCAN+rVV10 is typically 20 to 30% too narrow, by our tests."], "structure": {"cell": {"a": 3.975, "c": 22.521}, "sites": [["K", "3a", 0, 0, 0], ["Sc", "3b", 0, 0, 0.5], ["Se", "6c", 0, 0, 0.2325]], "relaxed_in": "r²SCAN+rVV10", "before_relaxation": {"source": "a calculated one, made by putting other elements into a structure from the Materials Project or the Crystallography Open Database and relaxing it with the learned potential PET-OMat", "space_group": "R-3m", "cell": {"a": 4.019, "c": 22.884}, "sites": [["K", "3a", 0, 0, 0], ["Sc", "3b", 0, 0, 0.5], ["Se", "6c", 0, 0, 0.2317]]}}, "values": {"formation_energy_eV_per_atom": -1.891, "energy_above_hull_meV_per_atom": 0, "cohesive_energy_eV_per_atom": 4.53, "band_gap_eV": 1.7, "gap_is_direct": false, "least_direct_gap_eV": 2.35, "density_g_per_cm3": 3.91, "volume_Å3_per_atom": 25.68, "magnetic_order": "none", "dimensions_of_bonding": 3, "is_polar": false, "nearest_neighbours_Å": {"Sc–Se": 2.73, "K–Se": 3.23}, "neighbours": {"K": "6 Se at 3.23 Å [KSe₆ octahedron, angles 76 to 104°]", "Sc": "6 Se at 2.73 Å [ScSe₆ octahedron, angles 87 to 93°]", "Se": "3 Sc at 2.73 Å and 3 K at 3.23 Å"}, "shortest_distances_of_other_pairs_Å": {"K–K": 3.97, "Sc–Sc": 3.97}, "lowest_mixture_of_other_formulas": [{"formula": "KSc5Se8", "space_group": "C2/m", "share_of_atoms": 0.7, "formation_energy_eV_per_atom": -1.947, "structure_is_from": "Alexandria"}, {"formula": "K2Se", "space_group": "Fm-3m", "share_of_atoms": 0.3, "formation_energy_eV_per_atom": -1.292, "structure_is_from": "the Materials Project"}], "energy_above_that_mixture_meV_per_atom": -141}, "notes_on_the_results": {"notes": ["Through its 6 Se, Sc shares edges with 6 Sc. That count leaves out K.", "The relaxed crystal is itself among the listed phases, one built by analogy with a form of KScS₂.", "No moments survive from a start with parallel spins.", "The band gap is indirect, from Γ to the zone-boundary point k = (0, 0.5, 1). The least direct gap lies at Γ. Here k is in the reciprocal axes of the conventional cell."], "on_the_method": {"known_error": "On compounds with a large volume per atom in our tests, it missed measured formation enthalpies by 0.06 eV per atom and volumes by 1.7% on average. Its competing phases and elements may have used any of our builds. Put on one zero, their energies agreed within 0.13 meV per atom in nine of ten, but about one magnetic run in fifty ended in another state."}}, "run_times": {"relaxation_and_ground_state": ["The learned potential PET-MAD, first guess at the structure, which DFT may not use (4 atoms): 9 s on 4 vCPUs (Intel Xeon).", "r²SCAN+rVV10 single point, 2 runs (4 atoms): 5 s (100 k-points, spin-polarised) and 6 s (400 k-points) on 4 vCPUs (AMD EPYC).", "r²SCAN+rVV10 relaxation (4 atoms, 100 k-points, 5 steps): 9 s on 4 vCPUs (AMD EPYC).", "r²SCAN+rVV10 single point with band energies, 2 runs (4 atoms, 100 k-points): 5 s (bands at 80 k-points) and 5 s (bands at 26 k-points) on 4 vCPUs (AMD EPYC).", "Together these used 2.6 vCPU-minutes."]}}